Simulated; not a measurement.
{"material": "amorphous Ge₂₈Se₄₉S₂₃", "family": "selector and phase-change alloys", "design": {"base": "Se", "second": "Ge", "second_percent": 28, "third": "S", "third_percent": 23, "fourth": null, "fourth_percent": 0}, "nominal_atomic_percent": {"Ge": 28.0, "S": 23.0, "Se": 49.0}, "method": "One cell of this glass, which learned potentials quenched from the melt and DFT then relaxed. One cell's values scatter about the glass's. The melts were cooled under a load, which was chosen to bring six trial glasses near their measured densities. So fast a quench leaves more disorder than a real glass has, and the composition may really crystallise or unmix. VASP then calculated the cells in r²SCAN+rVV10 at one k-point, without spin. A learned potential proposes how the ions follow a strain or a field, and directions in which it slides are pinned. That can leave one cell's modulus a fifth too high. The moduli are Voigt's averages, an upper bound. Neighbours are counted within 0.4 Å of the sum of their covalent radii but not across four-membered rings, and their means are over the atoms. The mean bond length averages each kind of bond's median. The formation energy is from the elements' crystals and molecules, with no correction. The electrons' responses are plain r²SCAN's. The spectrum is of independent electrons on a finer mesh, with the empty bands raised by HSE06's shift. Tauc's line is fitted where α is 100,000 to 400,000 per cm. The index is at 1550 nm, from that spectrum alone. The index leaves out the defects' absorption, below the Tauc gap or under 0.25 eV in r²SCAN. A nearly gapless cell's index can be a fifth from the others'.", "check_against_measurements": {"summary": "Against measurements on chalcogenide films and glasses, this method's mean error, and its root-mean-square error in a change, were: density 3% low and 4% (32 cases, and 1 with no value); Young's modulus 14% low and 20% (32 cases); index 7% high and 11% (18 cases); dielectric constant κ 4% high and 24% (8 cases, and 2 with no value); Tauc gap 22% low and 29% (27 cases). Over amorphous materials of all sorts, they were 1% high and 2% for 50 bond lengths, and 1% high and 13% for 53 coordination numbers. Between like materials the Tauc gap did no better than predicting no change. There were too few cases to judge dielectric constant κ. No formation energy or thermal conductivity was compared.", "properties": {"density": {"bar": "met", "least_change_taken_as_resolved": "10%"}, "Young's modulus": {"bar": "missed, with an error in a change of 20%, against a bar of 13% and 44% for predicting no change", "least_change_taken_as_resolved": "22%"}, "refractive index": {"bar": "missed, with an error in a change of 11%, against a bar of 3.5% and 22% for predicting no change", "least_change_taken_as_resolved": "13%"}, "mean bond length": {"bar": "missed, with an error in a change of 2.7% among films, against a bar of 2% and 22% for predicting no change", "least_change_taken_as_resolved": "4%"}, "mean coordination number": {"bar": "missed, with an error in a change of 13% (15% among films), against a bar of 10% and 69% for predicting no change", "least_change_taken_as_resolved": "17%"}}, "failed": {"Tauc gap, between like materials": "an error in a change of 29%, against a bar of 9% and 24% for predicting no change"}}, "atoms_in_the_cell": {"Ge": 28, "S": 23, "Se": 49}, "density_g_per_cm3": 3.603, "youngs_modulus_gpa": 12.179, "mean_coordination": 2.56, "mean_bond_length_angstrom": 2.324, "formation_energy_ev_per_atom": -0.181, "static_dielectric_constant": 7.406, "refractive_index": 2.291, "tauc_gap_ev": 1.804, "bulk_modulus_gpa": 10.347, "shear_modulus_gpa": 4.67, "electronic_dielectric_constant": 5.274, "hse06_gap_between_levels_at_gamma_ev": 1.563, "failures": [], "structure_from_the_learned_potential": {"cubic_cell_side_angstrom": 14.427, "positions_angstrom": {"Ge": [[10.873, 1.706, 5.536], [2.23, 8.744, 4.399], [14.174, 6.963, 11.115], [10.36, 5.022, 0.838], [11.461, 11.459, 11.953], [2.084, 13.921, 12.58], [3.139, 2.714, 1.914], [3.517, 5.713, 3.202], [13.596, 10.174, 3.243], [11.759, 0.886, 8.784], [7.846, 8.999, 3.565], [4.542, 14.253, 1.022], [6.842, 11.566, 1.456], [0.772, 14.048, 9.171], [4.973, 8.403, 10.235], [1.332, 12.091, 5.836], [4.831, 5.115, 9.207], [10.974, 8.554, 5.085], [9.964, 12.473, 14.382], [10.749, 0.546, 2.325], [0.193, 11.043, 13.747], [12.402, 5.366, 8.758], [4.901, 8.803, 2.017], [9.264, 12.84, 9.322], [5.975, 2.107, 8.881], [6.55, 10.769, 9.561], [2.953, 2.077, 10.371], [2.17, 8.268, 12.229]], "S": [[4.358, 10.522, 9.871], [7.189, 8.755, 10.316], [4.735, 0.75, 10.142], [1.746, 1.664, 12.228], [2.663, 0.562, 1.959], [9.692, 4.827, 13.156], [13.559, 10.684, 11.796], [7.23, 0.841, 7.539], [8.061, 7.145, 2.235], [11.177, 12.866, 1.796], [4.855, 3.57, 7.614], [1.261, 8.321, 10.188], [1.963, 12.832, 10.624], [8.8, 8.629, 5.53], [7.198, 3.161, 10.467], [11.961, 0.099, 6.732], [5.728, 9.348, 4.033], [4.284, 7.501, 12.159], [1.703, 5.724, 1.876], [8.612, 10.87, 2.648], [11.458, 10.381, 3.945], [11.939, 3.237, 7.997], [3.245, 6.867, 5.078]], "Se": [[14.176, 4.762, 10.167], [5.987, 9.78, 0.165], [9.621, 1.88, 0.686], [9.303, 0.58, 4.234], [2.648, 9.426, 2.17], [0.303, 12.188, 3.685], [12.393, 2.975, 4.253], [14.387, 8.161, 4.183], [10.081, 10.286, 13.502], [7.398, 12.6, 10.751], [4.144, 3.562, 3.905], [5.141, 12.657, 2.679], [13.262, 9.867, 0.885], [13.303, 6.64, 6.945], [11.09, 13.668, 12.698], [10.933, 11.21, 9.659], [11.449, 6.496, 3.893], [4.5, 3.17, 0.036], [12.695, 4.805, 0.977], [4.282, 7.208, 8.313], [11.696, 4.499, 12.123], [1.69, 1.659, 8.372], [6.079, 1.656, 0.891], [9.952, 3.349, 7.028], [2.638, 14.007, 5.583], [12.846, 3.188, 13.698], [6.839, 11.133, 7.209], [0.979, 3.622, 1.991], [10.307, 7.299, 1.941], [10.6, 6.387, 9.901], [6.01, 0.25, 5.804], [3.387, 4.353, 10.94], [8.914, 12.256, 7.025], [4.289, 13.349, 13.262], [7.748, 13.265, 0.096], [2.427, 10.338, 13.332], [0.631, 6.807, 13.284], [13.256, 0.278, 10.431], [2.63, 10.13, 6.28], [14.353, 12.3, 7.768], [9.629, 0.745, 9.722], [5.192, 6.493, 1.682], [12.044, 8.591, 7.194], [7.119, 5.287, 9.876], [0.383, 13.363, 14.173], [12.969, 1.112, 2.956], [8.887, 3.641, 2.074], [12.061, 8.072, 10.724], [4.629, 12.917, 6.5]]}}, "structure_relaxed_by_dft": {"cubic_cell_side_angstrom": 14.518, "positions_angstrom": {"Ge": [[10.843, 1.702, 5.903], [2.244, 8.777, 4.385], [14.26, 7.121, 10.886], [10.489, 5.109, 0.558], [11.551, 11.532, 12.199], [2.104, 14.008, 12.641], [3.134, 2.721, 1.908], [3.577, 5.764, 3.113], [13.764, 10.244, 3.153], [11.61, 0.779, 9.029], [8.041, 9.123, 3.631], [4.538, 14.326, 1.048], [6.912, 11.715, 1.539], [0.644, 14.057, 9.274], [4.885, 8.303, 10.187], [1.344, 12.079, 5.944], [4.809, 5.011, 9.224], [11.267, 8.636, 5.052], [10.103, 12.63, 0.175], [10.815, 0.754, 2.524], [0.306, 11.143, 13.783], [12.676, 5.722, 7.965], [5.034, 8.863, 2.082], [9.188, 12.759, 9.594], [5.914, 1.993, 8.912], [6.482, 10.659, 9.513], [2.853, 2.034, 10.398], [2.146, 8.354, 12.236]], "S": [[4.273, 10.407, 9.7], [7.109, 8.623, 10.232], [4.569, 0.631, 10.062], [1.713, 1.646, 12.307], [2.677, 0.553, 2.036], [9.885, 4.931, 12.951], [13.648, 10.788, 11.9], [7.214, 0.67, 7.647], [8.313, 7.328, 2.221], [11.266, 13.136, 2.036], [4.815, 3.454, 7.624], [1.285, 8.645, 10.211], [1.969, 12.896, 10.696], [9.064, 8.76, 5.558], [7.028, 3.052, 10.583], [11.676, 14.407, 6.975], [5.885, 9.326, 4.11], [4.257, 7.518, 12.171], [1.848, 5.719, 1.666], [8.661, 11.094, 2.791], [11.567, 10.326, 3.634], [11.703, 3.005, 8.76], [3.235, 6.872, 5.021]], "Se": [[14.317, 5.073, 9.747], [6.122, 9.891, 0.247], [9.826, 1.928, 0.679], [9.27, 0.929, 4.322], [2.78, 9.53, 2.207], [0.392, 12.215, 3.752], [12.555, 2.943, 4.814], [14.494, 8.201, 4.063], [10.187, 10.427, 13.835], [7.213, 12.439, 10.837], [4.224, 3.617, 3.834], [5.166, 12.767, 2.739], [13.419, 10.043, 0.804], [13.992, 7.773, 7.549], [11.275, 13.748, 12.985], [10.869, 11.152, 9.957], [11.479, 6.495, 3.883], [4.494, 3.1, 0.0], [12.802, 4.802, 0.801], [4.173, 7.068, 8.301], [11.882, 4.725, 11.893], [1.4, 1.673, 8.528], [6.073, 1.649, 0.946], [9.894, 3.175, 7.499], [2.655, 14.004, 5.804], [13.0, 3.349, 13.471], [6.962, 11.076, 7.204], [0.993, 3.707, 2.004], [10.524, 7.405, 1.901], [10.929, 6.559, 9.588], [6.064, 0.121, 5.857], [3.363, 4.283, 10.962], [9.015, 12.239, 7.244], [4.33, 13.502, 13.341], [7.858, 13.403, 0.183], [2.522, 10.388, 13.397], [0.579, 6.851, 13.124], [13.195, 14.482, 10.559], [2.619, 10.087, 6.33], [14.404, 12.288, 7.836], [9.517, 0.511, 10.084], [5.286, 6.567, 1.646], [12.203, 9.182, 7.168], [7.092, 5.15, 9.913], [0.485, 13.441, 14.292], [13.024, 1.237, 3.274], [8.944, 3.801, 1.809], [12.091, 8.165, 10.829], [4.704, 12.836, 6.491]]}}, "run_times": ["melt and quench on a learned NEP in LAMMPS, and an anneal on PET-MAD-S 1.6, 6 runs (100 atoms): 662 to 1,151 s each on 4 vCPUs (AMD EPYC, Intel Xeon).", "r²SCAN+rVV10 relaxation in VASP, 6 runs (100 atoms): 329 to 2,571 s each on 16 vCPUs (AMD EPYC, Intel Xeon).", "r²SCAN response to a field in VASP, 4 runs (100 atoms): 1,100 to 1,760 s each on 16 vCPUs (Intel Xeon).", "r²SCAN+rVV10 force constants in VASP, 4 runs (100 atoms): 695 to 991 s each on 16 vCPUs (AMD EPYC, Intel Xeon).", "r²SCAN+rVV10 elastic constants in VASP, 6 runs (100 atoms): 583 to 1,169 s each on 16 vCPUs (AMD EPYC, Intel Xeon).", "HSE06 levels in VASP, 4 runs (100 atoms): 153 to 191 s each on 16 vCPUs (Intel Xeon).", "r²SCAN optical spectrum in VASP, 4 runs (100 atoms): 513 to 799 s each on 16 vCPUs (AMD EPYC, Intel Xeon)."]}